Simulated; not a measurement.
{"formula": "Sc2VIr5B2", "space_group": "P4/mbm", "property": "surface energy and work function", "of": {"face": "(1 0 0)", "terminations": ["Sc, with Ir at 0.39 Å beneath it as cut", "B, with Ir at 0.48 Å beneath it as cut"]}, "method": {"name": "r²SCAN on a slab", "program": "dft", "known_error": "In our r²SCAN tests on four faces of Fe and Ni, work functions were 0.25 to 1.0 eV too low, and Fe's mean surface energy matched measurement; other magnets' are untested."}, "notes": ["Those differ slightly, which adds to the error of any difference between the runs, and can by itself fail a check.", "The slab was started in the crystal's magnetic order, and no other was tried at the face.", "The surface stress is rough: in our test on one face of a metal, it went from 0.8 to 1.9 N/m with the mesh and the thickness.", "The moments are sizes, for each element's outermost atoms, however deep those lie. Each is within a sphere whose radius is about 0.4 of its atom's shortest bond, so a change in that bond at the face changes the value by that alone.", "The cut breaks 20.9 Sc–Ir (2.80 to 2.95 Å), 13.9 Ir–Ir (2.72 to 3.04 Å), 10.4 Sc–B (2.66 to 2.85 Å), 7.0 Ir–B (2.19 Å), 7.0 Sc–V (3.45 Å) and 7.0 V–Ir (2.64 Å) bonds per nm², for the two new faces together.", "The slab's two sides differ, so its energy and stress are their means, and any pair of numbers is in the order of the terminations.", "The slab is bare and stoichiometric. A learned potential (PET-OMat) chose its cut and starting positions, from which r²SCAN relaxed it, with its middle held. A reconstruction may have been missed, and no other thickness was tried.", "The values leave out spin–orbit coupling.", "The remaining notes are on the crystal's structure and ground state.", "r²SCAN can give a metal moments that are too large, or that the real one lacks, and can choose the wrong order."], "values": {"mean_surface_energy_J_per_m2": 2.58, "work_function_eV": [4.37, 5.05], "mean_tensile_surface_stress_averaged_over_directions_N_per_m": 3.1, "outer_atoms_move_out_from_slab_middle_A": [{"Sc": -0.14}, {"B": -0.41}], "moment_within_spheres_of_topmost_atoms_μB": [{"V": 0.05}, {"V": 1.37}], "their_moment_within_spheres_in_the_crystal_μB": [{"V": 1.17}, {"V": 1.17}]}, "structure": {"cell": {"a": 9.37, "c": 3.065}, "sites": [["Sc", "4g", 0.1765, 0.6765, 0], ["V", "2a", 0, 0, 0], ["Ir", "2c", 0, 0.5, 0.5], ["Ir", "8j", 0.0706, 0.2184, 0.5], ["B", "4g", 0.3775, 0.8775, 0]], "relaxed_in": "r²SCAN", "starting_structure": "a measured one from the Crystallography Open Database", "slab": {"atoms": 40, "thickness_A": 18.7, "surface_cell": {"a": 3.06, "b": 9.37, "gamma": 90.0}}}, "ground_state": {"method": "r²SCAN", "program": "dft", "energy_above_hull_meV_per_atom": 19, "magnetic_order": "antiferromagnetic"}, "run_times": {"this_property": ["The learned potential PET-OMat, first guess at the structure, which DFT may not use (20 atoms): 10 s on 4 vCPUs (AMD EPYC).", "The learned potential PET-OMat, screening and relaxations of candidate slabs, 4 runs: from 62 s (at most 111 atoms, 2 faces) to 2.1 min (at most 96 atoms, 1 face) on 16 vCPUs, summing to 6.3 min.", "r²SCAN relaxation in a fixed cell, 2 runs (100 atoms, 12 k-points, spin-polarised, cell with vacuum, 7 steps): 19 to 29 s each on one H100 GPU.", "r²SCAN single point (100 atoms, 30 k-points, spin-polarised, cell with vacuum): 2.7 min on one H100 GPU.", "r²SCAN single point (20 atoms, 930 k-points, spin-polarised): 8 s on one H100 GPU.", "r²SCAN single point (100 atoms, 30 k-points, spin-polarised, cell with vacuum): 8.7 min on 32 vCPUs (Intel Xeon).", "r²SCAN single point (20 atoms, 756 k-points, spin-polarised): 1.7 min on 16 vCPUs (Intel Xeon 6975P-C).", "r²SCAN relaxation in a fixed cell, 3 runs (40 atoms, spin-polarised, cell with vacuum): from 1.8 min (36 k-points, 7 steps) to 13 min (48 k-points, 6 steps) on 16 vCPUs, summing to 18 min.", "r²SCAN single point, 6 runs (spin-polarised): from 31 s (20 atoms, 900 k-points) to 13 min (80 atoms, 54 k-points, cell with vacuum) on 16 vCPUs, summing to 29 min.", "r²SCAN relaxation in a fixed cell (80 atoms, 24 k-points, spin-polarised, cell with vacuum, 7 steps): 2.9 h on 16 vCPUs (Intel Xeon).", "Together these used 66 vCPU-hours and 3.6 min of an H100.", "These runs were for 6 cuts of its faces together."]}}